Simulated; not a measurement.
{"formula": "La2ZnMnO6", "space_group": "R-3", "property": "magnetocrystalline anisotropy and orbital moments", "method": {"name": "r²SCAN with spin–orbit coupling, in the projected form, by second variation", "program": "dft", "known_error": "On insulators with first-row d³ or high-spin d⁵ ions in our tests, it missed the measured anisotropy by up to 0.35 meV per magnetic atom. On eight of those in the DFT code, second variation missed by up to 0.13 meV, which was half of that crystal's measured value, and gave the wrong sign for one with a tiny anisotropy. r²SCAN has no unique form for spins that can tilt. On 60 random magnets with small cells, in the DFT code but with older PAW data and coarser k-meshes, the spin–orbit part in its multicollinear form, which we trust less, differed from the projected form's by a median of 21%, and had the other sign for 6. In the projected form, second variation came within 10% of self-consistent runs for 56 of the 58 of those that had both."}, "notes": ["In the calculated order, spins are opposed in all of the Mn–Mn pairs at 5.46 Å and in none at 5.55 Å. The real crystal's pattern can be another.", "Spin–orbit coupling is added to the collinear state by second variation. In r²SCAN the spin moments within atomic spheres are Mn ±2.50 μB. This calculation leaves out the U, so its moments and gap differ from the ground state's. Without spin–orbit coupling, and on a rough k-mesh, the gap is about 2.8 eV.", "The anisotropy is for 0 K, and includes the dipolar energy. We haven't tested the orbital moments against measurements.", "The remaining notes are on the crystal's structure and ground state.", "In our tests on oxides, the gap in r²SCAN with a U missed measured ones by 0.5 eV on average, and was about as often too wide as too narrow.", "r²SCAN+U can choose the wrong magnetic order, or give one to a crystal that really has none."], "caution": "Some of these results are doubtful; see the notes after them.", "values": {"anisotropy_constant_MJ_per_m3": 0.017, "anisotropy_energy_meV_per_magnetic_atom": 0.013, "easy_axis": "c", "direction_is_clear_of_the_known_error": false, "orbital_moments_μB": {"spins along c": {"Mn": -0.015}, "spins along a": {"Mn": -0.013}}}, "structure": {"cell": {"a": 5.551, "c": 13.277}, "sites": [["La", "6c", 0, 0, 0.2505], ["Zn", "3a", 0, 0, 0], ["Mn", "3b", 0, 0, 0.5], ["O", "18f", 0.016, 0.4437, 0.2479]], "relaxed_in": "r²SCAN+U (U = 1.7 eV on Mn)", "starting_structure": "a calculated one from the Materials Project"}, "ground_state": {"method": "r²SCAN+U", "program": "dft", "energy_above_hull_meV_per_atom": 0, "magnetic_order": "antiferromagnetic"}, "notes_on_the_results": {"notes": ["The easy axis comes out as c. Spins at right angles to it, along a, cost 0.0129 meV per magnetic atom more, so K = 0.0175 MJ/m³. K is less than semilocal functionals usually miss by in an insulator, so which direction is easier isn't settled.", "In meV per magnetic atom, the energy along a less that along c is made of +0.0348 from spin–orbit coupling in second variation and −0.0219 from the dipolar fields between the atoms (without a sample's shape). Half the change in each element's spin–orbit energy is La +0.0043, Zn +0.0008, Mn +0.0298, O −0.0002. That splits what two elements cause together equally between them, and would add up to the first part if second order were exact.", "Orbital moments are means over a site's atoms, projected on orthogonalised (Löwdin) atomic orbitals, in second variation, and positive where parallel to the atom's spin.", "The dipolar part is summed over the spin density of the run without spin–orbit coupling. It leaves out each atom's field on itself, taking an atom to be all the points that lie nearest to it. With touching spheres as the atoms, it would be −0.0208 meV per magnetic atom, in place of −0.0219.", "In its projected form, r²SCAN sees the spin density only along the direction that is being tested, so a tilt of the spins away from that direction has no exchange field.", "The finest k-mesh has 392 points, with a smearing of 0.05 eV. The directions are compared by their free energies at that smearing. The PAW data and the cutoff, of 594 eV, are the defaults of the DFT code."]}, "run_times": {"this_property": ["r²SCAN single point (20 atoms, 49 k-points, spin-polarised): 14 s on 4 vCPUs (Intel Xeon).", "NumPy and SciPy, dipolar sum over the spin density: 9 s on 4 vCPUs (Intel Xeon).", "r²SCAN single point with force-theorem magnetic anisotropy, continued from the converged state, 2 runs (20 atoms, 49 k-points, spin-polarised): 46 s and 2.4 min (392-point k-mesh for the non-self-consistent bands) on 4 vCPUs (Intel Xeon).", "Together these used 14 vCPU-minutes."]}}